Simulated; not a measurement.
{"material": "Si₀.₃₄₃₇₅Ge₀.₆₅₆₂₅/Si₀.₅₆₂₅Ge₀.₄₃₇₅ on Si₀.₅Ge₀.₅(001)", "family": "junctions of silicon, germanium and tin", "design": {"substrate": "Si0.5Ge0.5", "face": "001", "first": "Si0.34375Ge0.65625", "second": "Si0.5625Ge0.4375"}, "junction": "Si₀.₃₄₃₇₅Ge₀.₆₅₆₂₅/Si₀.₅₆₂₅Ge₀.₄₃₇₅ on Si₀.₅Ge₀.₅(001)", "substrate": "Si0.5Ge0.5", "face": "001", "method": "VASP. Each layer is strained to the substrate's lattice and relaxed in r²SCAN+rVV10. Its band edges are HSE06's, plus the shift that spin–orbit coupling gives the valence edge in r²SCAN. A superlattice of the two, relaxed in r²SCAN, lines them up. An alloy's conduction edge is the centre of its lowest unfolded valley. Its valence edge comes from the centre of its cell's three top levels, split again by the standard three-band formula, with its parents' calculated splitting under this strain and the cell's own strength of spin–orbit coupling.", "check_against_measurements": {"summary": "Against 19 measured junctions on (001), the barrier for holes missed by 0.10 eV on average, which passed narrowly. Most were measured by only one laboratory each, 17 have pure silicon as one side, and only three differ in tin, by up to 10%. The four barriers for electrons all join silicon to alloys with at most 35% germanium, so those in germanium-rich or tin alloys are unchecked, as are junctions of germanium with its tin alloys, the (110) face and the gaps.", "properties": {"barrier for holes": {"bar": "met", "least_change_taken_as_resolved": "0.2 eV"}, "barrier for electrons": {"bar": "missed, with only four measured junctions against the six needed, though those were 0.05 eV off on average", "least_change_taken_as_resolved": "0.2 eV"}}}, "limits": "The atoms are at rest and the interfaces abrupt. Each layer is taken as coherent and uniform, whether or not it could be grown so. This method's gaps are mostly too small, by up to about 0.3 eV in cubic III–V compounds, 0.5 in cubic II–VI ones and 0.9 in ZnO, so it can close a narrow gap that is really open. Against the centre of the top levels in cells of 256 atoms, in r²SCAN without spin–orbit coupling, an alloy's valence edge was mostly within 0.04 eV, but up to 0.12 too low in alloys of very unlike anions, whose highest, partly localised level lay up to 0.18 above it. The small cell also mixes the valleys, so the conduction edge can lie 0.3 eV above the cell's lowest level, and is then uncertain by about 0.1.", "definition": "A barrier is the step in energy that a carrier meets in passing from the first layer into the second, as the mean of the superlattice's two interfaces. For electrons it is the second layer's conduction edge less the first's, and for holes the first layer's valence edge less the second's.", "barriers_eV": {"HSE06": {"electrons": -0.165, "holes": 0.181}, "HSE06 with spin–orbit coupling": {"electrons": -0.165, "holes": 0.209}}, "alignment_as_calculated": "of type II, with electrons in the second layer and holes in the first, whose edges lie 0.75 eV apart, though its smaller barrier is near enough to zero for the method's error to change the type", "first_layer": {"material": "Si0.34375Ge0.65625", "cell": "one special quasirandom structure of 32 atoms", "unstrained_a_by_Vegards_law_A": 5.575, "mean_strain_in_plane_percent": -0.61, "strain_along_growth_axis_percent": 0.22, "mean_tensile_stress_in_plane_GPa": -0.8, "mean_bond_lengths_A": {"Ge–Ge": 2.432, "Si–Ge": 2.395, "Si–Si": 2.357}, "band_gap_eV": {"HSE06": 0.982, "HSE06 with spin–orbit coupling": 0.911}, "HSE06_valleys_above_conduction_edge_eV": {"Δ": [0.0, 0.0, 0.05], "X": [0.13, 0.11, 0.15], "L": [0.28, 0.26, 0.24, 0.27], "Γ": [1.07]}, "splitting_of_top_two_valence_bands_from_its_parents_under_this_strain_eV": 0.051, "small_cells_own_highest_level_above_the_valence_edge_eV": -0.0, "structure_before_relaxing": {"cell_A": [[7.836, 0.0, 0.0], [0.0, 7.836, 0.0], [0.0, 0.0, 11.214]], "symbols": ["Ge", "Ge", "Ge", "Si", "Si", "Ge", "Ge", "Ge", "Ge", "Ge", "Si", "Ge", "Si", "Si", "Si", "Ge", "Ge", "Ge", "Ge", "Ge", "Si", "Si", "Ge", "Ge", "Ge", "Si", "Si", "Ge", "Ge", "Ge", "Si", "Ge"], "positions_A": [[0.0, 0.0, 0.701], [1.959, 0.0, 2.103], [1.959, 1.959, 3.504], [0.0, 1.959, 4.906], [0.0, 0.0, 6.308], [1.959, 0.0, 7.71], [1.959, 1.959, 9.112], [0.0, 1.959, 10.513], [0.0, 3.918, 0.701], [1.959, 3.918, 2.103], [1.959, 5.877, 3.504], [0.0, 5.877, 4.906], [0.0, 3.918, 6.308], [1.959, 3.918, 7.71], [1.959, 5.877, 9.112], [0.0, 5.877, 10.513], [3.918, 0.0, 0.701], [5.877, 0.0, 2.103], [5.877, 1.959, 3.504], [3.918, 1.959, 4.906], [3.918, 0.0, 6.308], [5.877, 0.0, 7.71], [5.877, 1.959, 9.112], [3.918, 1.959, 10.513], [3.918, 3.918, 0.701], [5.877, 3.918, 2.103], [5.877, 5.877, 3.504], [3.918, 5.877, 4.906], [3.918, 3.918, 6.308], [5.877, 3.918, 7.71], [5.877, 5.877, 9.112], [3.918, 5.877, 10.513]]}, "structure_after_relaxing": {"cell_A": [[7.836, 0.0, 0.0], [0.0, 7.836, 0.0], [0.0, 0.0, 11.175]], "symbols": ["Ge", "Ge", "Ge", "Si", "Si", "Ge", "Ge", "Ge", "Ge", "Ge", "Si", "Ge", "Si", "Si", "Si", "Ge", "Ge", "Ge", "Ge", "Ge", "Si", "Si", "Ge", "Ge", "Ge", "Si", "Si", "Ge", "Ge", "Ge", "Si", "Ge"], "positions_A": [[0.004, -0.017, 0.692], [1.952, -0.028, 2.124], [1.929, 1.951, 3.538], [-0.004, 1.961, 4.949], [-0.027, 0.009, 6.28], [1.955, -0.026, 7.649], [1.955, 1.987, 9.047], [-0.005, 1.961, 10.478], [-0.031, 3.937, 0.716], [1.956, 3.945, 2.129], [1.955, 5.883, 3.517], [-0.003, 5.873, 4.895], [0.023, 3.908, 6.285], [1.929, 3.945, 7.67], [1.95, 5.853, 9.04], [-0.004, 5.877, 10.418], [3.914, -0.013, 0.697], [5.884, -0.027, 2.123], [5.908, 1.986, 3.516], [3.923, 1.936, 4.929], [3.946, -0.016, 6.3], [5.882, -0.027, 7.648], [5.88, 1.928, 9.041], [3.921, 1.965, 10.473], [3.949, 3.933, 0.721], [5.881, 3.945, 2.129], [5.882, 5.853, 3.496], [3.923, 5.9, 4.872], [3.892, 3.934, 6.307], [5.907, 3.944, 7.671], [5.884, 5.904, 9.034], [3.921, 5.872, 10.412]]}}, "second_layer": {"material": "Si0.5625Ge0.4375", "cell": "one special quasirandom structure of 32 atoms", "unstrained_a_by_Vegards_law_A": 5.527, "mean_strain_in_plane_percent": 0.25, "strain_along_growth_axis_percent": -0.34, "mean_tensile_stress_in_plane_GPa": 0.5, "mean_bond_lengths_A": {"Ge–Ge": 2.44, "Si–Ge": 2.399, "Si–Si": 2.361}, "band_gap_eV": {"HSE06": 0.999, "HSE06 with spin–orbit coupling": 0.955}, "HSE06_valleys_above_conduction_edge_eV": {"Δ": [0.08, 0.08, 0.0], "X": [0.19, 0.2, 0.14], "L": [0.54, 0.54, 0.55, 0.53], "Γ": [1.64]}, "splitting_of_top_two_valence_bands_from_its_parents_under_this_strain_eV": 0.023, "small_cells_own_highest_level_above_the_valence_edge_eV": -0.005, "structure_before_relaxing": {"cell_A": [[7.836, 0.0, 0.0], [0.0, 7.836, 0.0], [0.0, 0.0, 11.028]], "symbols": ["Si", "Si", "Ge", "Si", "Si", "Si", "Ge", "Si", "Ge", "Si", "Si", "Si", "Ge", "Ge", "Si", "Ge", "Si", "Si", "Si", "Si", "Si", "Ge", "Si", "Ge", "Ge", "Ge", "Si", "Ge", "Ge", "Ge", "Si", "Ge"], "positions_A": [[0.0, 0.0, 0.689], [1.959, 0.0, 2.068], [1.959, 1.959, 3.446], [0.0, 1.959, 4.825], [0.0, 0.0, 6.203], [1.959, 0.0, 7.582], [1.959, 1.959, 8.96], [0.0, 1.959, 10.339], [0.0, 3.918, 0.689], [1.959, 3.918, 2.068], [1.959, 5.877, 3.446], [0.0, 5.877, 4.825], [0.0, 3.918, 6.203], [1.959, 3.918, 7.582], [1.959, 5.877, 8.96], [0.0, 5.877, 10.339], [3.918, 0.0, 0.689], [5.877, 0.0, 2.068], [5.877, 1.959, 3.446], [3.918, 1.959, 4.825], [3.918, 0.0, 6.203], [5.877, 0.0, 7.582], [5.877, 1.959, 8.96], [3.918, 1.959, 10.339], [3.918, 3.918, 0.689], [5.877, 3.918, 2.068], [5.877, 5.877, 3.446], [3.918, 5.877, 4.825], [3.918, 3.918, 6.203], [5.877, 3.918, 7.582], [5.877, 5.877, 8.96], [3.918, 5.877, 10.339]]}, "structure_after_relaxing": {"cell_A": [[7.836, 0.0, 0.0], [0.0, 7.836, 0.0], [0.0, 0.0, 11.016]], "symbols": ["Si", "Si", "Ge", "Si", "Si", "Si", "Ge", "Si", "Ge", "Si", "Si", "Si", "Ge", "Ge", "Si", "Ge", "Si", "Si", "Si", "Si", "Si", "Ge", "Si", "Ge", "Ge", "Ge", "Si", "Ge", "Ge", "Ge", "Si", "Ge"], "positions_A": [[-0.007, 0.02, 0.712], [1.951, -0.017, 2.043], [1.959, 1.943, 3.442], [-0.016, 1.922, 4.815], [0.021, -0.006, 6.171], [1.952, -0.016, 7.53], [1.929, 1.914, 8.951], [-0.018, 1.922, 10.345], [0.021, 3.896, 0.687], [1.95, 3.935, 2.095], [1.93, 5.893, 3.414], [0.003, 5.915, 4.788], [-0.008, 3.926, 6.142], [1.95, 3.937, 7.584], [1.958, 5.922, 8.923], [0.003, 5.916, 10.314], [3.924, -0.008, 0.739], [5.884, 0.002, 2.07], [5.878, 1.913, 3.471], [3.935, 1.921, 4.817], [3.898, 0.02, 6.198], [5.885, 0.004, 7.557], [5.906, 1.942, 8.978], [3.937, 1.922, 10.346], [3.897, 3.927, 0.715], [5.886, 3.914, 2.128], [5.905, 5.921, 3.443], [3.914, 5.915, 4.788], [3.926, 3.895, 6.172], [5.886, 3.914, 7.614], [5.878, 5.893, 8.95], [3.915, 5.917, 10.315]]}}, "superlattice_before_relaxing": {"cell_A": [[7.836, 0.0, 0.0], [0.0, 7.836, 0.0], [0.0, 0.0, 33.286]], "symbols": ["Ge", "Ge", "Ge", "Si", "Si", "Ge", "Ge", "Ge", "Ge", "Ge", "Si", "Ge", "Si", "Si", "Si", "Ge", "Ge", "Ge", "Ge", "Ge", "Si", "Si", "Ge", "Ge", "Ge", "Si", "Si", "Ge", "Ge", "Ge", "Si", "Ge", "Ge", "Ge", "Ge", "Si", "Ge", "Ge", "Si", "Ge", "Ge", "Ge", "Ge", "Ge", "Ge", "Si", "Si", "Ge", "Si", "Si", "Ge", "Si", "Si", "Si", "Ge", "Si", "Ge", "Si", "Si", "Si", "Ge", "Ge", "Si", "Ge", "Si", "Si", "Si", "Si", "Si", "Ge", "Si", "Ge", "Ge", "Ge", "Si", "Ge", "Ge", "Ge", "Si", "Ge", "Si", "Si", "Ge", "Si", "Ge", "Si", "Si", "Si", "Si", "Si", "Si", "Si", "Ge", "Ge", "Si", "Ge"], "positions_A": [[0.004, 7.819, 0.692], [1.952, 7.808, 2.124], [1.929, 1.951, 3.538], [7.832, 1.961, 4.949], [7.809, 0.009, 6.28], [1.955, 7.81, 7.649], [1.955, 1.987, 9.047], [7.832, 1.961, 10.478], [7.806, 3.937, 0.716], [1.956, 3.945, 2.129], [1.955, 5.883, 3.517], [7.833, 5.873, 4.895], [0.023, 3.908, 6.285], [1.929, 3.945, 7.67], [1.95, 5.853, 9.04], [7.832, 5.877, 10.418], [3.914, 7.823, 0.697], [5.884, 7.809, 2.123], [5.908, 1.986, 3.516], [3.923, 1.936, 4.929], [3.946, 7.82, 6.3], [5.882, 7.809, 7.648], [5.88, 1.928, 9.041], [3.921, 1.965, 10.473], [3.949, 3.933, 0.721], [5.881, 3.945, 2.129], [5.882, 5.853, 3.496], [3.923, 5.9, 4.872], [3.892, 3.934, 6.307], [5.907, 3.944, 7.671], [5.884, 5.904, 9.034], [3.921, 5.872, 10.412], [0.004, 7.819, 11.866], [1.952, 7.808, 13.298], [1.929, 1.951, 14.713], [7.832, 1.961, 16.123], [7.806, 3.937, 11.89], [1.956, 3.945, 13.303], [1.955, 5.883, 14.692], [7.833, 5.873, 16.069], [3.914, 7.823, 11.871], [5.884, 7.809, 13.297], [5.908, 1.986, 14.691], [3.923, 1.936, 16.103], [3.949, 3.933, 11.896], [5.881, 3.945, 13.304], [5.882, 5.853, 14.67], [3.923, 5.9, 16.046], [7.829, 0.02, 17.474], [1.951, 7.819, 18.804], [1.959, 1.943, 20.204], [7.82, 1.922, 21.577], [0.021, 7.83, 22.933], [1.952, 7.82, 24.292], [1.929, 1.914, 25.713], [7.818, 1.922, 27.107], [0.021, 3.896, 17.449], [1.95, 3.935, 18.857], [1.93, 5.893, 20.176], [0.003, 5.915, 21.549], [7.828, 3.926, 22.904], [1.95, 3.937, 24.346], [1.958, 5.922, 25.685], [0.003, 5.916, 27.076], [3.924, 7.828, 17.501], [5.884, 0.002, 18.832], [5.878, 1.913, 20.233], [3.935, 1.921, 21.578], [3.898, 0.02, 22.96], [5.885, 0.004, 24.319], [5.906, 1.942, 25.74], [3.937, 1.922, 27.108], [3.897, 3.927, 17.477], [5.886, 3.914, 18.89], [5.905, 5.921, 20.205], [3.914, 5.915, 21.549], [3.926, 3.895, 22.934], [5.886, 3.914, 24.376], [5.878, 5.893, 25.711], [3.915, 5.917, 27.076], [7.829, 0.02, 28.49], [1.951, 7.819, 29.821], [1.959, 1.943, 31.22], [7.82, 1.922, 32.593], [0.021, 3.896, 28.465], [1.95, 3.935, 29.873], [1.93, 5.893, 31.192], [0.003, 5.915, 32.566], [3.924, 7.828, 28.517], [5.884, 0.002, 29.848], [5.878, 1.913, 31.249], [3.935, 1.921, 32.595], [3.897, 3.927, 28.493], [5.886, 3.914, 29.906], [5.905, 5.921, 31.221], [3.914, 5.915, 32.566]]}, "superlattice_after_relaxing": {"cell_A": [[7.836, 0.0, 0.0], [0.0, 7.836, 0.0], [0.0, 0.0, 33.286]], "symbols": ["Ge", "Ge", "Ge", "Si", "Si", "Ge", "Ge", "Ge", "Ge", "Ge", "Si", "Ge", "Si", "Si", "Si", "Ge", "Ge", "Ge", "Ge", "Ge", "Si", "Si", "Ge", "Ge", "Ge", "Si", "Si", "Ge", "Ge", "Ge", "Si", "Ge", "Ge", "Ge", "Ge", "Si", "Ge", "Ge", "Si", "Ge", "Ge", "Ge", "Ge", "Ge", "Ge", "Si", "Si", "Ge", "Si", "Si", "Ge", "Si", "Si", "Si", "Ge", "Si", "Ge", "Si", "Si", "Si", "Ge", "Ge", "Si", "Ge", "Si", "Si", "Si", "Si", "Si", "Ge", "Si", "Ge", "Ge", "Ge", "Si", "Ge", "Ge", "Ge", "Si", "Ge", "Si", "Si", "Ge", "Si", "Ge", "Si", "Si", "Si", "Si", "Si", "Si", "Si", "Ge", "Ge", "Si", "Ge"], "positions_A": [[-0.001, 7.827, 0.658], [1.942, 7.821, 2.11], [1.921, 1.952, 3.539], [7.831, 1.963, 4.952], [7.809, 0.005, 6.272], [1.955, 7.808, 7.642], [1.954, 1.988, 9.041], [7.831, 1.96, 10.478], [7.807, 3.929, 0.677], [1.95, 3.934, 2.114], [1.953, 5.884, 3.491], [7.835, 5.872, 4.879], [0.024, 3.912, 6.28], [1.928, 3.946, 7.663], [1.949, 5.852, 9.035], [7.831, 5.876, 10.416], [3.919, 7.858, 0.704], [5.894, 7.814, 2.119], [5.917, 1.99, 3.512], [3.925, 1.936, 4.919], [3.946, 7.817, 6.288], [5.881, 7.806, 7.64], [5.88, 1.928, 9.033], [3.921, 1.967, 10.468], [3.949, 3.9, 0.71], [5.888, 3.941, 2.111], [5.885, 5.85, 3.478], [3.921, 5.9, 4.852], [3.891, 3.936, 6.297], [5.907, 3.946, 7.663], [5.884, 5.904, 9.029], [3.921, 5.869, 10.405], [0.004, 7.817, 11.869], [1.959, 7.803, 13.298], [1.936, 1.95, 14.709], [7.834, 1.935, 16.102], [7.803, 3.937, 11.894], [1.956, 3.948, 13.307], [1.959, 5.884, 14.703], [7.828, 5.899, 16.066], [3.912, 7.821, 11.86], [5.876, 7.807, 13.291], [5.899, 1.978, 14.692], [3.919, 1.936, 16.118], [3.95, 3.934, 11.897], [5.879, 3.946, 13.313], [5.876, 5.859, 14.675], [3.926, 5.9, 16.07], [7.827, 0.018, 17.467], [1.95, 7.813, 18.802], [1.959, 1.938, 20.207], [7.822, 1.919, 21.583], [0.022, 7.83, 22.94], [1.953, 7.818, 24.295], [1.929, 1.91, 25.717], [7.82, 1.918, 27.112], [0.019, 3.895, 17.473], [1.948, 3.94, 18.876], [1.928, 5.896, 20.187], [0.002, 5.918, 21.558], [7.829, 3.925, 22.909], [1.952, 3.937, 24.352], [1.959, 5.924, 25.689], [0.005, 5.921, 27.083], [3.927, 7.823, 17.5], [5.886, 0.003, 18.834], [5.879, 1.907, 20.244], [3.934, 1.917, 21.584], [3.898, 0.019, 22.966], [5.886, 0.003, 24.324], [5.906, 1.938, 25.747], [3.937, 1.918, 27.113], [3.899, 3.93, 17.508], [5.887, 3.912, 18.913], [5.907, 5.925, 20.212], [3.916, 5.917, 21.555], [3.928, 3.894, 22.938], [5.887, 3.913, 24.384], [5.878, 5.896, 25.719], [3.914, 5.923, 27.083], [7.831, 0.022, 28.507], [1.952, 7.823, 29.845], [1.96, 1.96, 31.236], [7.811, 1.959, 32.593], [0.024, 3.896, 28.46], [1.951, 3.935, 29.867], [1.93, 5.879, 31.196], [0.001, 5.879, 32.558], [3.923, 7.83, 28.533], [5.884, 0.003, 29.864], [5.877, 1.93, 31.246], [3.945, 1.958, 32.6], [3.894, 3.928, 28.488], [5.884, 3.916, 29.889], [5.905, 5.907, 31.219], [3.917, 5.882, 32.563]]}, "run_times": ["r²SCAN+rVV10 relaxation of a strained layer in VASP, 2 runs (32 atoms): 1,330 to 2,986 s each on 16 vCPUs (AMD EPYC).", "r²SCAN and HSE06 levels of a strained layer in VASP, 2 runs (32 atoms): 1,270 to 1,868 s each on 16 vCPUs (AMD EPYC).", "r²SCAN levels of a strained layer, without and with spin–orbit coupling, in VASP, 2 runs (32 atoms): 476 to 534 s each on 16 vCPUs (AMD EPYC, Intel Xeon).", "r²SCAN relaxation of the superlattice in VASP (96 atoms): 556 s on 60 vCPUs (Intel Xeon)."]}